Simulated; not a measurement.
{"series": "O K edges: perfect cells of amorphous InGaZnO₄ (cooled at 3 K/ps)", "what_changes": "the cell, or the atom", "about": "These values are gathered from the members' own records, and the series may have further members that aren't given here. A pair of members is compared in the methods that have both. The methods disagree on it if two put it in opposite orders, each by more than any stated margin, and it's otherwise too close to tell if one is within that margin. Signs are counted likewise. A percentage is null where the mean size is within the margin. Agreement between methods doesn't show that they're right.", "quantities": [{"quantity": "the edge of an O drawn at random, in eV", "methods_and_checks": ["Plane-wave PAW DFT in VASP 6.6.1, with the potentials In_d, Ga_d_GW, Zn, O and H, at 450 eV, in a periodic amorphous cell of about 72 metal atoms, made self-consistent at the one k-point (¼, ¼, ¼). Each run begins with a rough one in PBEsol, which in a charged cell gives a BRMIX warning, as it starts from neutral atoms. Every run is a single point at a structure that r²SCAN relaxed in our DFT code, in a cell that a learned potential had quenched. The O K edge is the absorption of X-rays by one O's 1s electron, in the dipole approximation, as the mean of three polarisations. The cell is made self-consistent, without spin, with a whole 1s electron or half of one taken from that O and from the cell, in the meta-GGA r²SCAN or LAK. With that density held, the empty levels are found at four special k-points. A line's energy is its level, plus the cost in total energy of the whole hole in the same functional, plus one constant for each method, which puts crystalline ZnO's highest peak at 537.6 eV, the median of seven published spectra, which span 1.1 eV. Lines are Gaussians, 1 eV wide at half height, and there are no vibrations or excitations of a second electron. Everything is for 528 to 548 eV. The edge is where the cross-section first reaches 0.25 Mb, the mean energy is weighted by it, and a peak is a maximum that stands out by 3% of the highest. An initial-state shift is the depth of r²SCAN's 1s level with no hole, less the mean in the perfect cell. The O were drawn at random. In, Ga and Zn count as bonded to O within 2.65, 2.35 and 2.5 Å, and to H within 2.45, 2.2 and 2.25, and H to O within 1.3. At three sites in r²SCAN with a whole hole, a 3×3×3 mesh in place of the four k-points changed the cross-section by 1% on average, and moved the edge and peaks by at most 0.1 eV, though a faint peak can come or go. No larger cell was tried, and no second code has repeated a spectrum. Six measured peaks of crystalline β-Ga₂O₃, In₂O₃ and Mg(OH)₂ were compared with our nearest ones. On the scale that we had fixed beforehand, from the highest peaks of ZnO and MgO, r²SCAN's with a whole hole were 1.0 eV off on average, or 30% of the peaks' spacing, which misses our bar of 15%. That matched different peaks of MgO, so after seeing the spectra we set the scale here on ZnO alone. On it the miss is 0.5 eV (15%) with a whole hole in either functional, which is no fresh test. Half a hole does as well on the oxides, but gives no separate first peak in the hydroxide. The heights weren't checked, and we found no measured spectrum of a film like these or of a defect."], "members": [{"member": "cell 1, O 140 (GaZn2)", "r²SCAN, whole hole": 532.25, "r²SCAN, half a hole": 532.19, "LAK, whole hole": 532.22}, {"member": "cell 1, O 161 (In2GaZn)", "r²SCAN, whole hole": 532.13, "r²SCAN, half a hole": 532.03, "LAK, whole hole": 532.11}, {"member": "cell 1, O 164 (Ga2Zn)", "r²SCAN, whole hole": 532.79, "r²SCAN, half a hole": 532.91, "LAK, whole hole": 532.76}, {"member": "cell 1, O 81 (In2Ga)", "r²SCAN, whole hole": 531.81, "r²SCAN, half a hole": 531.76, "LAK, whole hole": 531.79}, {"member": "cell 1, O 85 (GaZn2)", "r²SCAN, whole hole": 532.58, "r²SCAN, half a hole": 532.69, "LAK, whole hole": 532.51}, {"member": "cell 1, O 87 (InGaZn2)", "r²SCAN, whole hole": 532.91, "r²SCAN, half a hole": 532.86, "LAK, whole hole": 532.86}, {"member": "cell 1, O 92 (In2GaZn)", "r²SCAN, whole hole": 531.9, "r²SCAN, half a hole": 531.78, "LAK, whole hole": 531.85}, {"member": "cell 1, O 97 (In2Zn)", "r²SCAN, whole hole": 531.63, "r²SCAN, half a hole": 531.55, "LAK, whole hole": 531.61}, {"member": "cell 2, O 118 (GaZn3)", "r²SCAN, whole hole": 532.18, "r²SCAN, half a hole": 532.09, "LAK, whole hole": 532.05}, {"member": "cell 2, O 132 (In3Zn)", "r²SCAN, whole hole": 531.91, "r²SCAN, half a hole": 531.75, "LAK, whole hole": 531.85}, {"member": "cell 2, O 142 (InGaZn)", "r²SCAN, whole hole": 531.64, "r²SCAN, half a hole": 531.5, "LAK, whole hole": 531.67}, {"member": "cell 2, O 145 (InGa2)", "r²SCAN, whole hole": 532.4, "r²SCAN, half a hole": 532.48, "LAK, whole hole": 532.35}, {"member": "cell 2, O 159 (InGaZn2)", "r²SCAN, whole hole": 532.32, "r²SCAN, half a hole": 532.22, "LAK, whole hole": 532.3}, {"member": "cell 2, O 167 (InGaZn)", "r²SCAN, whole hole": 532.26, "r²SCAN, half a hole": 532.2, "LAK, whole hole": 532.21}, {"member": "cell 2, O 78 (In3Ga)", "r²SCAN, whole hole": 532.22, "r²SCAN, half a hole": 532.11, "LAK, whole hole": 532.18}, {"member": "cell 2, O 97 (In2Zn)", "r²SCAN, whole hole": 530.99, "r²SCAN, half a hole": 531.06, "LAK, whole hole": 530.91}, {"member": "cell 3, O 103 (GaZn3)", "r²SCAN, whole hole": 532.76, "r²SCAN, half a hole": 532.81, "LAK, whole hole": 532.63}, {"member": "cell 3, O 116 (InGa2)", "r²SCAN, whole hole": 532.66, "r²SCAN, half a hole": 532.74, "LAK, whole hole": 532.6}, {"member": "cell 3, O 158 (GaZn2)", "r²SCAN, whole hole": 532.0, "r²SCAN, half a hole": 531.85, "LAK, whole hole": 531.9}, {"member": "cell 3, O 79 (In2GaZn)", "r²SCAN, whole hole": 531.99, "r²SCAN, half a hole": 531.91, "LAK, whole hole": 531.96}, {"member": "cell 3, O 83 (InGaZn)", "r²SCAN, whole hole": 531.8, "r²SCAN, half a hole": 531.84, "LAK, whole hole": 531.77}, {"member": "cell 3, O 91 (Ga3)", "r²SCAN, whole hole": 533.5, "r²SCAN, half a hole": 533.64, "LAK, whole hole": 533.47}, {"member": "cell 3, O 92 (In4)", "r²SCAN, whole hole": 531.61, "r²SCAN, half a hole": 531.44, "LAK, whole hole": 531.58}, {"member": "cell 3, O 96 (Ga2Zn)", "r²SCAN, whole hole": 532.85, "r²SCAN, half a hole": 533.01, "LAK, whole hole": 532.79}, {"member": "cell 4, O 109 (In3Ga)", "r²SCAN, whole hole": 532.04, "r²SCAN, half a hole": 531.85, "LAK, whole hole": 532.01}, {"member": "cell 4, O 123 (In4Zn)", "r²SCAN, whole hole": 531.75, "r²SCAN, half a hole": 531.59, "LAK, whole hole": 531.72}, {"member": "cell 4, O 131 (Ga2Zn)", "r²SCAN, whole hole": 532.87, "r²SCAN, half a hole": 533.01, "LAK, whole hole": 532.82}, {"member": "cell 4, O 137 (Ga2Zn)", "r²SCAN, whole hole": 532.54, "r²SCAN, half a hole": 532.57, "LAK, whole hole": 532.51}, {"member": "cell 4, O 145 (In3Ga)", "r²SCAN, whole hole": 532.06, "r²SCAN, half a hole": 531.9, "LAK, whole hole": 532.05}, {"member": "cell 4, O 151 (Ga2Zn)", "r²SCAN, whole hole": 532.62, "r²SCAN, half a hole": 532.63, "LAK, whole hole": 532.59}, {"member": "cell 4, O 156 (Ga2Zn)", "r²SCAN, whole hole": 532.24, "r²SCAN, half a hole": 532.43, "LAK, whole hole": 532.21}, {"member": "cell 4, O 78 (InZn3)", "r²SCAN, whole hole": 532.24, "r²SCAN, half a hole": 532.12, "LAK, whole hole": 532.2}, {"member": "cell 5, O 108 (InGaZn)", "r²SCAN, whole hole": 532.25, "r²SCAN, half a hole": 532.15, "LAK, whole hole": 532.21}, {"member": "cell 5, O 114 (Ga3)", "r²SCAN, whole hole": 533.15, "r²SCAN, half a hole": 533.28, "LAK, whole hole": 533.08}, {"member": "cell 5, O 148 (InGa2)", "r²SCAN, whole hole": 532.63, "r²SCAN, half a hole": 532.64, "LAK, whole hole": 532.58}, {"member": "cell 5, O 153 (In2Ga)", "r²SCAN, whole hole": 531.63, "r²SCAN, half a hole": 531.6, "LAK, whole hole": 531.57}, {"member": "cell 5, O 164 (InGaZn)", "r²SCAN, whole hole": 532.23, "r²SCAN, half a hole": 532.31, "LAK, whole hole": 532.13}, {"member": "cell 5, O 165 (InGa2)", "r²SCAN, whole hole": 532.01, "r²SCAN, half a hole": 531.9, "LAK, whole hole": 531.95}, {"member": "cell 5, O 77 (InGaZn)", "r²SCAN, whole hole": 531.28, "r²SCAN, half a hole": 531.24, "LAK, whole hole": 531.19}, {"member": "cell 5, O 94 (In2Zn2)", "r²SCAN, whole hole": 531.27, "r²SCAN, half a hole": 531.07, "LAK, whole hole": 531.19}, {"member": "cell 6, O 131 (InZn3)", "r²SCAN, whole hole": 531.75, "r²SCAN, half a hole": 531.61, "LAK, whole hole": 531.62}, {"member": "cell 6, O 139 (Ga2Zn)", "r²SCAN, whole hole": 532.77, "r²SCAN, half a hole": 532.67, "LAK, whole hole": 532.66}, {"member": "cell 6, O 143 (In3Zn)", "r²SCAN, whole hole": 531.44, "r²SCAN, half a hole": 531.3, "LAK, whole hole": 531.41}, {"member": "cell 6, O 75 (InGa2)", "r²SCAN, whole hole": 532.25, "r²SCAN, half a hole": 532.15, "LAK, whole hole": 532.23}, {"member": "cell 6, O 80 (In2GaZn)", "r²SCAN, whole hole": 532.39, "r²SCAN, half a hole": 532.44, "LAK, whole hole": 532.37}, {"member": "cell 6, O 93 (InGaZn)", "r²SCAN, whole hole": 532.22, "r²SCAN, half a hole": 532.3, "LAK, whole hole": 532.16}, {"member": "cell 6, O 94 (In2Zn2)", "r²SCAN, whole hole": 531.86, "r²SCAN, half a hole": 531.77, "LAK, whole hole": 531.82}, {"member": "cell 6, O 97 (InGaZn)", "r²SCAN, whole hole": 532.02, "r²SCAN, half a hole": 531.95, "LAK, whole hole": 532.01}, {"member": "cell 7, O 101 (In2Ga)", "r²SCAN, whole hole": 531.71, "r²SCAN, half a hole": 531.53, "LAK, whole hole": 531.7}, {"member": "cell 7, O 108 (InZn3)", "r²SCAN, whole hole": 532.05, "r²SCAN, half a hole": 531.96, "LAK, whole hole": 531.91}, {"member": "cell 7, O 111 (InGaZn2)", "r²SCAN, whole hole": 531.71, "r²SCAN, half a hole": 531.45, "LAK, whole hole": 531.59}, {"member": "cell 7, O 128 (InGaZn2)", "r²SCAN, whole hole": 532.83, "r²SCAN, half a hole": 532.94, "LAK, whole hole": 532.83}, {"member": "cell 7, O 143 (InGa2)", "r²SCAN, whole hole": 532.76, "r²SCAN, half a hole": 532.86, "LAK, whole hole": 532.71}, {"member": "cell 7, O 164 (InGa3)", "r²SCAN, whole hole": 532.44, "r²SCAN, half a hole": 532.59, "LAK, whole hole": 532.35}, {"member": "cell 7, O 166 (Ga2Zn)", "r²SCAN, whole hole": 532.55, "r²SCAN, half a hole": 532.62, "LAK, whole hole": 532.48}, {"member": "cell 7, O 77 (In2Ga)", "r²SCAN, whole hole": 531.91, "r²SCAN, half a hole": 531.84, "LAK, whole hole": 531.88}, {"member": "cell 8, O 103 (GaZn3)", "r²SCAN, whole hole": 532.19, "r²SCAN, half a hole": 532.26, "LAK, whole hole": 532.14}, {"member": "cell 8, O 111 (In2Ga)", "r²SCAN, whole hole": 531.83, "r²SCAN, half a hole": 531.69, "LAK, whole hole": 531.79}, {"member": "cell 8, O 113 (In2Zn2)", "r²SCAN, whole hole": 531.89, "r²SCAN, half a hole": 531.76, "LAK, whole hole": 531.81}, {"member": "cell 8, O 136 (In3Zn)", "r²SCAN, whole hole": 531.37, "r²SCAN, half a hole": 531.28, "LAK, whole hole": 531.29}, {"member": "cell 8, O 145 (InGa2Zn)", "r²SCAN, whole hole": 533.01, "r²SCAN, half a hole": 533.08, "LAK, whole hole": 532.98}, {"member": "cell 8, O 151 (InGa2Zn)", "r²SCAN, whole hole": 533.14, "r²SCAN, half a hole": 533.17, "LAK, whole hole": 533.1}, {"member": "cell 8, O 72 (In2GaZn)", "r²SCAN, whole hole": 532.39, "r²SCAN, half a hole": 532.37, "LAK, whole hole": 532.35}, {"member": "cell 8, O 88 (InGa2)", "r²SCAN, whole hole": 532.04, "r²SCAN, half a hole": 532.03, "LAK, whole hole": 532.02}], "agreement": {"margin": 0.1, "all methods": {"on_each_member's_sign": {"agree": 64, "disagree": 0}, "on_each_pair's_order": {"agree": 1716, "disagree": 0, "too_close_to_tell": 300}}, "r²SCAN, half a hole against r²SCAN, whole hole": {"on_each_member's_sign": {"agree": 64, "disagree": 0}, "on_each_pair's_order": {"agree": 1743, "disagree": 0, "too_close_to_tell": 273}, "mean_difference": -0.0327, "mean_absolute_difference_as_percent_of_the_mean_size": 0.0, "mean_absolute_difference_in_changes_between_members_as_percent_of_their_mean_size": 21.7}, "LAK, whole hole against r²SCAN, whole hole": {"on_each_member's_sign": {"agree": 64, "disagree": 0}, "on_each_pair's_order": {"agree": 1757, "disagree": 0, "too_close_to_tell": 259}, "mean_difference": -0.0511, "mean_absolute_difference_as_percent_of_the_mean_size": 0.0, "mean_absolute_difference_in_changes_between_members_as_percent_of_their_mean_size": 6.6}}}, {"quantity": "the mean energy of an O drawn at random, in eV", "methods_and_checks": ["Plane-wave PAW DFT in VASP 6.6.1, with the potentials In_d, Ga_d_GW, Zn, O and H, at 450 eV, in a periodic amorphous cell of about 72 metal atoms, made self-consistent at the one k-point (¼, ¼, ¼). Each run begins with a rough one in PBEsol, which in a charged cell gives a BRMIX warning, as it starts from neutral atoms. Every run is a single point at a structure that r²SCAN relaxed in our DFT code, in a cell that a learned potential had quenched. The O K edge is the absorption of X-rays by one O's 1s electron, in the dipole approximation, as the mean of three polarisations. The cell is made self-consistent, without spin, with a whole 1s electron or half of one taken from that O and from the cell, in the meta-GGA r²SCAN or LAK. With that density held, the empty levels are found at four special k-points. A line's energy is its level, plus the cost in total energy of the whole hole in the same functional, plus one constant for each method, which puts crystalline ZnO's highest peak at 537.6 eV, the median of seven published spectra, which span 1.1 eV. Lines are Gaussians, 1 eV wide at half height, and there are no vibrations or excitations of a second electron. Everything is for 528 to 548 eV. The edge is where the cross-section first reaches 0.25 Mb, the mean energy is weighted by it, and a peak is a maximum that stands out by 3% of the highest. An initial-state shift is the depth of r²SCAN's 1s level with no hole, less the mean in the perfect cell. The O were drawn at random. In, Ga and Zn count as bonded to O within 2.65, 2.35 and 2.5 Å, and to H within 2.45, 2.2 and 2.25, and H to O within 1.3. At three sites in r²SCAN with a whole hole, a 3×3×3 mesh in place of the four k-points changed the cross-section by 1% on average, and moved the edge and peaks by at most 0.1 eV, though a faint peak can come or go. No larger cell was tried, and no second code has repeated a spectrum. Six measured peaks of crystalline β-Ga₂O₃, In₂O₃ and Mg(OH)₂ were compared with our nearest ones. On the scale that we had fixed beforehand, from the highest peaks of ZnO and MgO, r²SCAN's with a whole hole were 1.0 eV off on average, or 30% of the peaks' spacing, which misses our bar of 15%. That matched different peaks of MgO, so after seeing the spectra we set the scale here on ZnO alone. On it the miss is 0.5 eV (15%) with a whole hole in either functional, which is no fresh test. Half a hole does as well on the oxides, but gives no separate first peak in the hydroxide. The heights weren't checked, and we found no measured spectrum of a film like these or of a defect."], "members": [{"member": "cell 1, O 140 (GaZn2)", "r²SCAN, whole hole": 538.68, "r²SCAN, half a hole": 539.04, "LAK, whole hole": 538.66}, {"member": "cell 1, O 161 (In2GaZn)", "r²SCAN, whole hole": 538.2, "r²SCAN, half a hole": 538.5, "LAK, whole hole": 538.18}, {"member": "cell 1, O 164 (Ga2Zn)", "r²SCAN, whole hole": 538.51, "r²SCAN, half a hole": 538.88, "LAK, whole hole": 538.46}, {"member": "cell 1, O 81 (In2Ga)", "r²SCAN, whole hole": 538.18, "r²SCAN, half a hole": 538.52, "LAK, whole hole": 538.13}, {"member": "cell 1, O 85 (GaZn2)", "r²SCAN, whole hole": 538.53, "r²SCAN, half a hole": 538.9, "LAK, whole hole": 538.45}, {"member": "cell 1, O 87 (InGaZn2)", "r²SCAN, whole hole": 538.55, "r²SCAN, half a hole": 538.92, "LAK, whole hole": 538.5}, {"member": "cell 1, O 92 (In2GaZn)", "r²SCAN, whole hole": 538.59, "r²SCAN, half a hole": 538.85, "LAK, whole hole": 538.56}, {"member": "cell 1, O 97 (In2Zn)", "r²SCAN, whole hole": 538.73, "r²SCAN, half a hole": 538.88, "LAK, whole hole": 538.68}, {"member": "cell 2, O 118 (GaZn3)", "r²SCAN, whole hole": 538.28, "r²SCAN, half a hole": 538.6, "LAK, whole hole": 538.22}, {"member": "cell 2, O 132 (In3Zn)", "r²SCAN, whole hole": 538.3, "r²SCAN, half a hole": 538.46, "LAK, whole hole": 538.27}, {"member": "cell 2, O 142 (InGaZn)", "r²SCAN, whole hole": 538.37, "r²SCAN, half a hole": 538.63, "LAK, whole hole": 538.27}, {"member": "cell 2, O 145 (InGa2)", "r²SCAN, whole hole": 538.58, "r²SCAN, half a hole": 538.93, "LAK, whole hole": 538.51}, {"member": "cell 2, O 159 (InGaZn2)", "r²SCAN, whole hole": 538.15, "r²SCAN, half a hole": 538.5, "LAK, whole hole": 538.12}, {"member": "cell 2, O 167 (InGaZn)", "r²SCAN, whole hole": 538.7, "r²SCAN, half a hole": 539.06, "LAK, whole hole": 538.65}, {"member": "cell 2, O 78 (In3Ga)", "r²SCAN, whole hole": 538.31, "r²SCAN, half a hole": 538.59, "LAK, whole hole": 538.32}, {"member": "cell 2, O 97 (In2Zn)", "r²SCAN, whole hole": 538.2, "r²SCAN, half a hole": 538.33, "LAK, whole hole": 538.13}, {"member": "cell 3, O 103 (GaZn3)", "r²SCAN, whole hole": 538.54, "r²SCAN, half a hole": 538.95, "LAK, whole hole": 538.47}, {"member": "cell 3, O 116 (InGa2)", "r²SCAN, whole hole": 538.56, "r²SCAN, half a hole": 538.97, "LAK, whole hole": 538.54}, {"member": "cell 3, O 158 (GaZn2)", "r²SCAN, whole hole": 539.15, "r²SCAN, half a hole": 539.39, "LAK, whole hole": 539.11}, {"member": "cell 3, O 79 (In2GaZn)", "r²SCAN, whole hole": 538.37, "r²SCAN, half a hole": 538.68, "LAK, whole hole": 538.34}, {"member": "cell 3, O 83 (InGaZn)", "r²SCAN, whole hole": 538.77, "r²SCAN, half a hole": 538.96, "LAK, whole hole": 538.73}, {"member": "cell 3, O 91 (Ga3)", "r²SCAN, whole hole": 538.75, "r²SCAN, half a hole": 539.28, "LAK, whole hole": 538.72}, {"member": "cell 3, O 92 (In4)", "r²SCAN, whole hole": 538.33, "r²SCAN, half a hole": 538.52, "LAK, whole hole": 538.34}, {"member": "cell 3, O 96 (Ga2Zn)", "r²SCAN, whole hole": 538.75, "r²SCAN, half a hole": 539.18, "LAK, whole hole": 538.7}, {"member": "cell 4, O 109 (In3Ga)", "r²SCAN, whole hole": 538.59, "r²SCAN, half a hole": 538.84, "LAK, whole hole": 538.58}, {"member": "cell 4, O 123 (In4Zn)", "r²SCAN, whole hole": 537.67, "r²SCAN, half a hole": 537.8, "LAK, whole hole": 537.64}, {"member": "cell 4, O 131 (Ga2Zn)", "r²SCAN, whole hole": 538.93, "r²SCAN, half a hole": 539.4, "LAK, whole hole": 538.88}, {"member": "cell 4, O 137 (Ga2Zn)", "r²SCAN, whole hole": 538.94, "r²SCAN, half a hole": 539.46, "LAK, whole hole": 538.92}, {"member": "cell 4, O 145 (In3Ga)", "r²SCAN, whole hole": 538.26, "r²SCAN, half a hole": 538.55, "LAK, whole hole": 538.27}, {"member": "cell 4, O 151 (Ga2Zn)", "r²SCAN, whole hole": 538.6, "r²SCAN, half a hole": 539.02, "LAK, whole hole": 538.57}, {"member": "cell 4, O 156 (Ga2Zn)", "r²SCAN, whole hole": 538.66, "r²SCAN, half a hole": 539.06, "LAK, whole hole": 538.64}, {"member": "cell 4, O 78 (InZn3)", "r²SCAN, whole hole": 538.72, "r²SCAN, half a hole": 538.9, "LAK, whole hole": 538.66}, {"member": "cell 5, O 108 (InGaZn)", "r²SCAN, whole hole": 538.42, "r²SCAN, half a hole": 538.74, "LAK, whole hole": 538.39}, {"member": "cell 5, O 114 (Ga3)", "r²SCAN, whole hole": 538.85, "r²SCAN, half a hole": 539.39, "LAK, whole hole": 538.83}, {"member": "cell 5, O 148 (InGa2)", "r²SCAN, whole hole": 538.65, "r²SCAN, half a hole": 539.03, "LAK, whole hole": 538.6}, {"member": "cell 5, O 153 (In2Ga)", "r²SCAN, whole hole": 538.46, "r²SCAN, half a hole": 538.72, "LAK, whole hole": 538.41}, {"member": "cell 5, O 164 (InGaZn)", "r²SCAN, whole hole": 538.31, "r²SCAN, half a hole": 538.67, "LAK, whole hole": 538.23}, {"member": "cell 5, O 165 (InGa2)", "r²SCAN, whole hole": 538.76, "r²SCAN, half a hole": 539.08, "LAK, whole hole": 538.73}, {"member": "cell 5, O 77 (InGaZn)", "r²SCAN, whole hole": 538.87, "r²SCAN, half a hole": 539.08, "LAK, whole hole": 538.82}, {"member": "cell 5, O 94 (In2Zn2)", "r²SCAN, whole hole": 538.33, "r²SCAN, half a hole": 538.48, "LAK, whole hole": 538.32}, {"member": "cell 6, O 131 (InZn3)", "r²SCAN, whole hole": 538.6, "r²SCAN, half a hole": 538.88, "LAK, whole hole": 538.55}, {"member": "cell 6, O 139 (Ga2Zn)", "r²SCAN, whole hole": 538.96, "r²SCAN, half a hole": 539.38, "LAK, whole hole": 538.91}, {"member": "cell 6, O 143 (In3Zn)", "r²SCAN, whole hole": 538.23, "r²SCAN, half a hole": 538.32, "LAK, whole hole": 538.21}, {"member": "cell 6, O 75 (InGa2)", "r²SCAN, whole hole": 538.54, "r²SCAN, half a hole": 538.87, "LAK, whole hole": 538.54}, {"member": "cell 6, O 80 (In2GaZn)", "r²SCAN, whole hole": 538.17, "r²SCAN, half a hole": 538.53, "LAK, whole hole": 538.15}, {"member": "cell 6, O 93 (InGaZn)", "r²SCAN, whole hole": 538.47, "r²SCAN, half a hole": 538.86, "LAK, whole hole": 538.39}, {"member": "cell 6, O 94 (In2Zn2)", "r²SCAN, whole hole": 538.32, "r²SCAN, half a hole": 538.59, "LAK, whole hole": 538.29}, {"member": "cell 6, O 97 (InGaZn)", "r²SCAN, whole hole": 538.5, "r²SCAN, half a hole": 538.86, "LAK, whole hole": 538.47}, {"member": "cell 7, O 101 (In2Ga)", "r²SCAN, whole hole": 538.63, "r²SCAN, half a hole": 538.9, "LAK, whole hole": 538.63}, {"member": "cell 7, O 108 (InZn3)", "r²SCAN, whole hole": 538.2, "r²SCAN, half a hole": 538.43, "LAK, whole hole": 538.13}, {"member": "cell 7, O 111 (InGaZn2)", "r²SCAN, whole hole": 538.56, "r²SCAN, half a hole": 538.8, "LAK, whole hole": 538.5}, {"member": "cell 7, O 128 (InGaZn2)", "r²SCAN, whole hole": 538.58, "r²SCAN, half a hole": 538.99, "LAK, whole hole": 538.55}, {"member": "cell 7, O 143 (InGa2)", "r²SCAN, whole hole": 538.78, "r²SCAN, half a hole": 539.14, "LAK, whole hole": 538.7}, {"member": "cell 7, O 164 (InGa3)", "r²SCAN, whole hole": 538.96, "r²SCAN, half a hole": 539.33, "LAK, whole hole": 538.97}, {"member": "cell 7, O 166 (Ga2Zn)", "r²SCAN, whole hole": 538.92, "r²SCAN, half a hole": 539.36, "LAK, whole hole": 538.88}, {"member": "cell 7, O 77 (In2Ga)", "r²SCAN, whole hole": 538.41, "r²SCAN, half a hole": 538.77, "LAK, whole hole": 538.36}, {"member": "cell 8, O 103 (GaZn3)", "r²SCAN, whole hole": 538.51, "r²SCAN, half a hole": 538.86, "LAK, whole hole": 538.48}, {"member": "cell 8, O 111 (In2Ga)", "r²SCAN, whole hole": 538.62, "r²SCAN, half a hole": 538.85, "LAK, whole hole": 538.61}, {"member": "cell 8, O 113 (In2Zn2)", "r²SCAN, whole hole": 538.35, "r²SCAN, half a hole": 538.48, "LAK, whole hole": 538.29}, {"member": "cell 8, O 136 (In3Zn)", "r²SCAN, whole hole": 538.13, "r²SCAN, half a hole": 538.21, "LAK, whole hole": 538.1}, {"member": "cell 8, O 145 (InGa2Zn)", "r²SCAN, whole hole": 538.98, "r²SCAN, half a hole": 539.34, "LAK, whole hole": 538.96}, {"member": "cell 8, O 151 (InGa2Zn)", "r²SCAN, whole hole": 538.54, "r²SCAN, half a hole": 538.95, "LAK, whole hole": 538.5}, {"member": "cell 8, O 72 (In2GaZn)", "r²SCAN, whole hole": 538.52, "r²SCAN, half a hole": 538.77, "LAK, whole hole": 538.51}, {"member": "cell 8, O 88 (InGa2)", "r²SCAN, whole hole": 538.79, "r²SCAN, half a hole": 539.13, "LAK, whole hole": 538.81}], "agreement": {"margin": 0.1, "all methods": {"on_each_member's_sign": {"agree": 64, "disagree": 0}, "on_each_pair's_order": {"agree": 1388, "disagree": 6, "too_close_to_tell": 622}}, "r²SCAN, half a hole against r²SCAN, whole hole": {"on_each_member's_sign": {"agree": 64, "disagree": 0}, "on_each_pair's_order": {"agree": 1427, "disagree": 4, "too_close_to_tell": 585}, "mean_difference": 0.312, "mean_absolute_difference_as_percent_of_the_mean_size": 0.1, "mean_absolute_difference_in_changes_between_members_as_percent_of_their_mean_size": 39.9}, "LAK, whole hole against r²SCAN, whole hole": {"on_each_member's_sign": {"agree": 64, "disagree": 0}, "on_each_pair's_order": {"agree": 1516, "disagree": 0, "too_close_to_tell": 500}, "mean_difference": -0.0364, "mean_absolute_difference_as_percent_of_the_mean_size": 0.0, "mean_absolute_difference_in_changes_between_members_as_percent_of_their_mean_size": 9.7}}}]}